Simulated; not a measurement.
{"formula": "CaFe2SiC", "space_group": "Cmcm", "property": "magnetic moments under pressure", "method": {"name": "r²SCAN, from cells of slightly less and more volume with the shape and atoms relaxed, at 0 K", "program": "dft", "known_error": "In our tests of r²SCAN on three strongly magnetic metals, the net moment's fall with pressure was within 12% of the measured one in two of them, but three times too small in YFe₂, and in 29 crystals whose d ln m/d ln V was 1 or more, another meta-GGA found no magnetic order in half, and typically differed by a factor of two in the rest."}, "notes": ["The remaining notes are on the crystal's structure and ground state.", "r²SCAN puts the magnetic metals Cr, Fe and Co too low in energy beside many of their compounds, so one that has been made can seem unstable, most of all where that element is among its competing phases.", "r²SCAN can give a metal moments that are too large, or that the real one lacks, and can choose the wrong order."], "structure": {"cell": {"a": 3.679, "b": 10.471, "c": 7.027}, "sites": [["Ca", "4c", 0, 0.4564, 0.25], ["Fe", "8f", 0, 0.1667, 0.0556], ["Si", "4c", 0, 0.7328, 0.25], ["C", "4a", 0, 0, 0]], "relaxed_in": "r²SCAN", "starting_structure": "a calculated one, made by putting other elements into a structure from the Materials Project or the Crystallography Open Database and relaxing it with the learned potential PET-OMat"}, "values": {"log_moment_slope_with_log_volume": 2.4, "hydrostatic_bulk_modulus_GPa": 116}, "ground_state": {"method": "r²SCAN", "program": "dft", "energy_above_hull_meV_per_atom": 140, "magnetic_order": "antiferromagnetic"}, "notes_on_the_results": {"notes": ["With 2% less and more volume (steps of 0.02 in ln V), and the shape and atoms relaxed, in the same magnetic order, the pressure changes by +2.47 and −2.17 GPa, which is a bulk modulus of 116 GPa. Each 1% of volume changes a by 0.47%, b by 0.32% and c by 0.22%.", "The integral of the spin density's size, which is 0.85 μB per atom, changes by −4.57% when squeezed and by +5.02% when stretched, so d ln m/d ln V is 2.40."]}, "run_times": {"this_property": ["r²SCAN relaxation in a fixed cell, 8 runs (20 atoms, 336 k-points, spin-polarised): from 41 s (2 steps) to 73 s (5 steps) on 16 vCPUs (AMD EPYC), summing to 7.4 min."]}}